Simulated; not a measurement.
{"fragment": "OCHC(C)CHO", "formula": "C4H2O2", "face": "Ir(100)", "about": "Part of a network of reactions for the thermal atomic layer deposition of Ir on itself. The slab was cut from the crystal at rev-vdW-DF2's lattice (a = 3.859 Å), and is 7.7 Å thick, with its lowest 60% of atoms held. In rev-vdW-DF2 its surface energy is 22% above that of the lowest face that was tried, (111). In rev-vdW-DF2's tests of this slab with Cl, CO and an adatom, a finer k-mesh than the energies' moved an energy of adsorption by up to 0.009 eV (0.5%), a wider cell (where the site was the same) by 0.02 eV (0.9%), and more held layers by 0.06 eV (3.3%), where the percentages are of those energies' mean size. This face is as it was cut. A real clean Ir(100) takes on a denser, nearly hexagonal top layer, which many adsorbates undo, and which wasn't calculated.", "method": "Plane-wave PAW DFT. rev-vdW-DF2 made the structures and vibrations, from starts that learned potentials proposed, and r²SCAN+rVV10, optB88-vdW and RPBE are single points on those structures. optB88-vdW is close kin to rev-vdW-DF2, so their agreement shows little, and RPBE has no dispersion, so it binds large fragments too weakly. A star marks what is adsorbed. Each fragment is alone in its cell on a clean face, where a film that grows is crowded and rough. Energies are electronic, with no zero-point energy unless they say so. The slab is Ir80, with its lowest 48 atoms held, in a cell of 1.19 nm² by 25 Å, with a dipole correction. Its k-mesh is 2×2 shifted for structures and 3×3 shifted for energies, which are extrapolated from a Gaussian smearing of 0.2 eV. Each energy had a search for lower electronic states. rev-vdW-DF2's also tested for a magnet, and the other methods have spin only where it found one. Free molecules and solids were relaxed in rev-vdW-DF2 too, in cells and meshes of their own, and each method has one cutoff for them and the slab. Atoms count as bonded within 1.22 times the sum of their covalent radii plus 0.1 Å, and hollows of different stacking aren't told apart. Wavenumbers are with the slab held still, so by the reduced mass the stretch of a bond to one of its atoms is too low, by up to about half where that atom is much the lighter.", "search": "The learned potential PET-MAD relaxed 112 starts, which were made by docking it at random sites. It then tried 96 changes to the lowest. Another learned potential relaxed 144 more starts. DFT relaxed 2 of the proposed structures.", "known_errors": ["Against 9 binding energies of H, O and small molecules on Ru, Rh and Ir, derived from measurements, the mean absolute error was 0.33 eV (29% of the mean size) in rev-vdW-DF2, 0.49 (43%) in r²SCAN+rVV10, 0.33 (29%) in optB88-vdW and 0.29 (25%) in RPBE. In rev-vdW-DF2, all of them were too strong. RPBE's error is mostly that of NH₃ and two alkanes, which it binds too weakly or not at all. In rev-vdW-DF2, 7 differences between them of over 0.2 eV (0.61 on average) were 25% off, and 100% had the right sign. So rev-vdW-DF2 missed our pass mark (0.2 eV and 25%, with differences under 50% off and 85% right in sign). Trends between faces are barely tested. No measured case had a halogen, a precursor or a large ligand, or was on Mo or a compound.", "A random 75 early fragments were searched again, about three times as hard and from another seed. In rev-vdW-DF2 that found a state over 0.1 eV lower (3% of a mean formation energy) in 6 of them, by at most 0.8 eV. The larger ones among them had had about 50 to 65 starts on PET-MAD, where later ones have 112."], "first_starts_that_became_something_else_on_PET-MAD": {"OCHC(C)CO* + H*": 7, "OCC(C)CO* + 2 H*": 1, "OCHCCCHO*": 1}, "formation_energy_eV": {"reaction": "4 CH4(g) + 2 H2O(g) → OCHC(C)CHO* + 9 H2(g)", "rev-vdW-DF2": 4.51, "r²SCAN+rVV10": 5.03, "optB88-vdW": 4.45, "RPBE": 6.28, "range": "1.83 eV, 36% of their mean size (0.58 eV without RPBE)", "signs": "agree"}, "in_rev-vdW-DF2": {"bonded": "C to 4 Ir; O to 1 Ir (×2)", "bonds_to_the_slab_Å": {"C1–Ir(s)": [2.09, 2.09, 2.17, 2.17], "O5–Ir(s)": [2.12], "O8–Ir(s)": [2.12]}, "own_bonds_Å": {"C1–C2": 1.47, "C2–C3": 1.4, "C3–H4": 1.1, "C3–O5": 1.28, "C2–C6": 1.4, "C6–H7": 1.1, "C6–O8": 1.28}, "bader_charge_e": -0.82, "bader_charges_e": {"C1": -0.44, "C2": -0.02, "C3": 0.75, "H4": 0.07, "O5": -1.01, "C6": 0.75, "H7": 0.07, "O8": -1.01}, "work_function_eV": {"clean": 5.81, "with_it": 4.89}, "d_band_centre_of_the_bonded_atoms_when_clean_eV": -2.02, "largest_move_of_a_slab_atom_Å": 0.2, "wavenumbers_cm-1": "69 115 171 226 297 318 355 415 418 512 540 603 780 867 907 973 1231 1278 1306 1309 1450 1498 3014 3017", "structure_Å": "C1 0.00 0.00 0.98; C2 0.01 -0.01 2.45; C3 -0.89 -0.91 3.03; H4 -1.01 -1.04 4.11; O5 -1.63 -1.64 2.28; C6 0.91 0.89 3.03; H7 1.04 1.01 4.11; O8 1.64 1.63 2.28; Ir(s) 1.38 -1.38 0.03; Ir(s) 1.37 1.37 0.20; Ir(s) -1.37 -1.37 0.20; Ir(s) -1.38 1.38 0.03"}, "run_times": ["a search for a fragment's poses with the learned potential PET-MAD (88 atoms): 964 s on 16 vCPUs (AMD EPYC).", "relaxations with a learned potential, and not DFT (88 atoms): 27 s on one shared H100.", "rev-vdW-DF2 relaxation of a slab, 3 runs (80 to 88 atoms): 58 to 277 s each on 16 vCPUs (Intel Xeon).", "rev-vdW-DF2 single point on a slab, with a search for lower electronic states, 3 runs (80 to 88 atoms): 29 to 641 s each on 16 vCPUs (AMD EPYC).", "r²SCAN+rVV10 single point on a slab, with a search for lower electronic states, 2 runs (80 to 88 atoms): 193 to 309 s each on 16 vCPUs (AMD EPYC, Intel Xeon).", "optB88-vdW single point on a slab, with a search for lower electronic states, 2 runs (80 to 88 atoms): 49 to 182 s each on 16 vCPUs (AMD EPYC, Intel Xeon).", "RPBE single point on a slab, with a search for lower electronic states, 2 runs (80 to 88 atoms): 56 to 210 s each on 16 vCPUs (AMD EPYC, Intel Xeon).", "rev-vdW-DF2 force constants of an adsorbate by finite differences in the DFT code, 2 runs (88 atoms): 596 to 925 s each on 16 vCPUs (AMD EPYC, Intel Xeon)."]}